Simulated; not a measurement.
{"formula": "Fr2AmF6", "space_group": "P-3m1", "property": "effective masses", "method": {"name": "r²SCAN without spin–orbit coupling or phonons, as the bare bands' conductivity masses, averaged over each edge's carriers at 300 K", "program": "The DFT code and BoltzTraP2 26.3.1"}, "notes": ["A carrier's mass is the harmonic mean over directions.", "The distance to the next band is the least at one k-point, among the states within 0.1 eV of the edge.", "The masses are averaged over magnetic domains.", "A density-of-states mass is that of one band with both spins which would hold as many carriers.", "The moments are held in their order, which a real crystal may have lost at 300 K. Another order, even of nearly the same energy, can halve or double a heavy mass.", "Values are capped at 50 mₑ. A heavier mass is only rough, and the interpolation's noise can make it far too light.", "In reality an actinide's 5f bands are much changed by spin–orbit coupling and by correlation, which are left out, so the figures for any edge that is made of them are only a rough guide.", "The remaining notes are on the crystal's structure and ground state.", "Nearly all the compounds of Am and Fr from which the hull is built are copies of like elements' compounds, so a missing competing phase is likelier than usual.", "A partly filled 5f shell has several states in r²SCAN, and a calculation can end in one that is up to 0.1 eV per atom above the lowest, with another gap and another ranking of the magnetic orders. In our tests against measurement, r²SCAN bound trivalent americium too weakly, by about 0.8 eV for each Am atom, and tetravalent by 0.4. So it can make americium divalent where it really isn't.", "The ground state's moments on americium are the spins alone, without the orbital moments that spin–orbit coupling brings. In trivalent americium, the usual kind, the orbital moment cancels the spin, so americium may really have no moment.", "r²SCAN puts the filled 5f levels of americium too high and the empty ones too low, so the real gap may be much wider than r²SCAN's, as it was by 1.5 to 2 eV in our tests of three dioxides.", "r²SCAN can choose the wrong magnetic order, or give one to a crystal that really has none."], "caution": "Some of these results are doubtful; see the notes after them.", "values": {"electron_mass_mₑ": "over 50", "electron_masses_by_direction_mₑ": {"in the ab plane": "over 50", "along c": "over 50"}, "electron_density_of_states_mass_mₑ": 18, "effective_density_of_conduction_states_at_300_K_per_cm3": 1.9e+21, "conduction_bottom_at": "M", "distance_to_the_next_conduction_band_of_its_spin_eV": 0.08, "distance_to_the_conduction_bottom_of_the_other_spin_eV": 1.9, "hole_mass_mₑ": "over 50", "hole_masses_by_direction_mₑ": {"in the ab plane": "over 50", "along c": "over 50"}, "hole_density_of_states_mass_mₑ": 18, "effective_density_of_valence_states_at_300_K_per_cm3": 2e+21, "valence_top_at": "A", "distance_to_the_next_valence_band_of_its_spin_eV": 0.34, "distance_to_the_valence_top_of_the_other_spin_eV": 2.12}, "structure": {"cell": {"a": 6.727, "c": 4.988}, "sites": [["Fr", "2d", "1/3", "2/3", 0.2959], ["Am", "1a", 0, 0, 0], ["F", "6i", 0.1573, 0.8427, 0.7743]], "relaxed_in": "r²SCAN", "starting_structure": "a guess, made by putting other elements into another crystal's structure, with its cell estimated from like compounds, by learned potentials and a fit to DFT's volumes"}, "ground_state": {"method": "r²SCAN", "program": "dft", "energy_above_hull_meV_per_atom": 0, "magnetic_order": "ferromagnetic", "kind_of_order_is_decided_in_this_method": false}, "notes_on_the_results": {"notes": ["Electrons, whose edge lies at M: 64 mₑ in the ab plane and 150 along c, with a harmonic mean of 79. Their density-of-states mass, that of one band with both spins which would hold as many carriers as all their valleys do, is 17.7 mₑ. At the edge's own wavevector, the next band of its spin lies 0.16 eV higher. Among the states within 0.1 eV of the edge, that vertical distance falls to about 0.08 eV. The other spin's edge lies about 1.90 eV higher.", "Holes, whose edge lies at A: 51 mₑ in the ab plane and 240 along c, with a harmonic mean of 69. Their density-of-states mass, that of one band with both spins which would hold as many carriers as all their valleys do, is 18.3 mₑ. At the edge's own wavevector, the next band of its spin lies 0.40 eV lower. Among the states within 0.1 eV of the edge, that vertical distance falls to about 0.34 eV. The other spin's edge lies about 2.12 eV lower.", "HSE06 puts the valence top at Γ, so the holes' masses may differ from these.", "The gap of these bands, 1.28 eV, is well under HSE06's, 3.44, so their edges may be other states than the real ones, or have other shapes.", "The remaining notes are on the crystal's structure and ground state.", "The magnetic order is undecided, since the lowest states are too close to rank with confidence.", "A distortion to a lower symmetry strains the crystal by up to 1.2% and shifts atoms by up to 0.07 Å, which is averaged out in the structure that is given."], "on_the_method": {"known_error": "We have no test on magnets or on bands as narrow as its electrons' and holes', whose masses depend strongly on the functional, and whose real carriers often hop as small polarons."}}, "run_times": {"this_property": ["r²SCAN single point with band energies, 5 runs (9 atoms, 192 k-points, spin-polarised): from 28 s to 71 s (both of those: bands at 320 k-points) on 16 vCPUs, summing to 3.4 min.", "BoltzTraP2, band interpolation and Boltzmann transport (9 atoms, 5 bands, 80 irreducible k-points): 4 s on 4 vCPUs (AMD EPYC).", "Together these used 54 vCPU-minutes."]}}